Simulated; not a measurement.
{"formula": "ScZrAuIn", "space_group": "P4mm", "property": "Bader charges", "method": {"name": "r²SCAN, with Bader's analysis of the density", "program": "our DFT code", "known_error": "In our tests on over 100 crystals, our DFT code's and VASP's mean charges of an element differed by 0.01 e in the median, and by about 0.3 e at most, in perchlorates, where our DFT code's match a calculation with all the electrons."}, "notes": ["A Bader charge is not an oxidation state: in a salt it's usually smaller, and in an alloy it also counts how the atoms share the space.", "Our own script averages the atoms' charges, and gives any maximum of the density on a bond between two like atoms of a non-metal or metalloid to those atoms.", "Electrons between the atoms, as in an electride, count as an atom's unless the density has a maximum there.", "The values leave out spin–orbit coupling."], "structure": {"cell": {"a": 3.186, "c": 8.181}, "sites": [["Sc", "1a", 0, 0, 0], ["Zr", "1a", 0, 0, 0.4648], ["Au", "1b", 0.5, 0.5, 0.2238], ["In", "1b", 0.5, 0.5, 0.7306]], "relaxed_in": "r²SCAN", "starting_structure": "a calculated one from the Alexandria database"}, "values": {"mean_charges_e": {"Sc": 1.48, "Zr": 1.18, "Au": -1.59, "In": -1.07}, "mean_basin_volumes_Å3": {"Sc": 12.1, "Zr": 16.8, "Au": 26.2, "In": 27.9}}, "ground_state": {"method": "r²SCAN", "program": "our DFT code", "energy_above_hull_meV_per_atom": 71, "magnetic_order": "none"}, "run_times": {"this_property": ["Our DFT code, r²SCAN single point with Bader charges (4 atoms, 2,560 k-points): 36 s on 4 vCPUs (Intel Xeon)."]}}